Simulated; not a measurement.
{"formula": "CaPd2SnSb", "space_group": "P4/nmm", "property": "electric field gradients and quadrupole couplings", "method": {"name": "r²SCAN", "program": "our DFT code", "known_error": "In our tests on 74 crystals, 83 quadrupole couplings of various elements lay typically 10% from the measured ones, and within 25% four times in five, though small ones can be far off."}, "notes": ["The gradients are for atoms at rest. Vzz is the tensor's principal value of largest size. A coupling is the size of eQVzz/h, for the isotope's tabulated quadrupole moment Q (Stone, IAEA, INDC(NDS)-0833, 2021). A site's number counts its element's sites in the structure's order.", "Spin–orbit coupling is left out, which can move the gradients at and beside Sn and Sb. In our tests it moved some heavy elements' by next to nothing, and Bi's in Bi₂Se₃ by over half."], "caution": "Some of these results are doubtful; see the notes after them.", "values": {"sites": {"Ca": {"Vzz_1e21_V_per_m2": 0.68, "asymmetry": 0.0, "isotope": "43Ca", "quadrupole_coupling_size_MHz": 0.671, "highest_NQR_line_MHz": 0.144}, "Pd1": {"Vzz_1e21_V_per_m2": 1.58, "asymmetry": 0.0, "isotope": "105Pd", "quadrupole_coupling_size_MHz": 25.3, "highest_NQR_line_MHz": 7.58}, "Pd2": {"Vzz_1e21_V_per_m2": -2.54, "asymmetry": 0.0, "isotope": "105Pd", "quadrupole_coupling_size_MHz": 40.6, "highest_NQR_line_MHz": 12.2}, "Sn": {"Vzz_1e21_V_per_m2": -9.97, "asymmetry": 0.0}, "Sb": {"Vzz_1e21_V_per_m2": 1.45, "asymmetry": 0.0, "Vzz_axis": "along c (towards a neighbouring Pd)", "isotope": "121Sb", "quadrupole_coupling_size_MHz": 19.1, "highest_NQR_line_MHz": 5.72}}}, "structure": {"origin_choice": 2, "cell": {"a": 4.469, "c": 11.103}, "sites": [["Ca", "2c", 0.25, 0.25, 0.2387], ["Pd", "2a", 0.75, 0.25, 0], ["Pd", "2c", 0.25, 0.25, 0.6348], ["Sn", "2b", 0.75, 0.25, 0.5], ["Sb", "2c", 0.25, 0.25, 0.8682]], "relaxed_in": "r²SCAN", "starting_structure": "a calculated one from the Open Quantum Materials Database"}, "ground_state": {"method": "r²SCAN", "program": "our DFT code", "energy_above_hull_meV_per_atom": 53, "magnetic_order": "none"}, "notes_on_the_results": {"notes": ["At Sb, a coarser mesh of k-points changes the gradient by 20%.", "By Löwdin's projections, Sb's p orbital along the axis of Vzz holds 1.18 electrons, and the two across it 1.25 each on average. These counts move charge from anions to cations, so they compare only between sites with like neighbours, and to about 0.03 electron. In our tests an imbalance of under 0.2 electron followed the gradient poorly.", "The gradient at Pd1 and Pd2 is what is left of large parts that cancel. In our repeats of gradients over 0.3 × 10²¹ V/m² that passed our other checks, our DFT code's and VASP's sizes differed by over a quarter at 3 of 36 sites of Pd and 12 of 55 of Pt.", "At Ca, Pd1, Pd2 and Sn, a coarser mesh of k-points may change the gradient by up to a quarter, or by 0.04 × 10²¹ V/m² where it is small."]}, "run_times": {"this_property": ["Our DFT code, r²SCAN single point with electric field gradients (10 atoms, 1,690 k-points): 23 s on 16 vCPUs (Intel Xeon).", "Our DFT code, r²SCAN single point with electric field gradients (10 atoms, 784 k-points): 47 s on 4 vCPUs (Intel Xeon).", "Our DFT code, r²SCAN single point (10 atoms, 384 k-points): 41 s on 4 vCPUs (Intel Xeon).", "Together these used 12 vCPU-minutes."]}}